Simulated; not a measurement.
{"formula": "Zr5Ge3N", "space_group": "P6_3/mcm", "property": "surface energy and work function", "of": {"face": "(1 0 -1 0)", "termination": "Ge, with Zr at 0.49 Å beneath it as cut"}, "method": {"name": "r²SCAN on a slab", "program": "dft", "known_error": "In our r²SCAN tests, work functions were 0.2 eV too low on average and up to 0.7 (37 faces of 16 crystals), and five elements' mean surface energies within 21% of measurement; compounds' are untested."}, "notes": ["The surface stress is rough: in our test on one face of a metal, it went from 0.8 to 1.9 N/m with the mesh and the thickness.", "The cut breaks 26.5 Zr–Ge (2.81 to 2.91 Å) and 17.7 Zr–Zr (3.45 Å) bonds per nm², for the two new faces together.", "The slab is bare and stoichiometric. A learned potential (PET-OMat) chose its cut and starting positions, from which r²SCAN relaxed it. A reconstruction may have been missed, and no other thickness was tried."], "values": {"surface_energy_J_per_m2": 1.85, "work_function_eV": 4.27, "tensile_surface_stress_averaged_over_directions_N_per_m": 3.1, "outer_atoms_move_out_from_slab_middle_A": {"Ge": -0.02}}, "structure": {"cell": {"a": 7.997, "c": 5.66}, "sites": [["Zr", "4d", "1/3", "2/3", 0], ["Zr", "6g", 0.2317, 0, 0.25], ["Ge", "6g", 0.596, 0, 0.25], ["N", "2b", 0, 0, 0]], "relaxed_in": "r²SCAN", "starting_structure": "a guess, made by putting other elements into another crystal's structure, and relaxing or resizing it with learned potentials", "slab": {"atoms": 36, "thickness_A": 13.9, "surface_cell": {"a": 5.66, "b": 8.0, "gamma": 90.0}}}, "ground_state": {"method": "r²SCAN", "program": "dft", "energy_above_hull_meV_per_atom": 0, "magnetic_order": "none"}, "run_times": {"this_property": ["The learned potential PET-OMat, first guess at the structure, which DFT may not use (18 atoms): 7 s on 4 vCPUs (AMD EPYC).", "The learned potential PET-OMat, screening and relaxations of candidate slabs, 3 runs (at most 112 atoms): from 51 s (1 face) to 3.8 min (12 faces) on 16 vCPUs (AMD EPYC), summing to 6.0 min.", "r²SCAN relaxation in a fixed cell, 5 runs (cell with vacuum): from 43 s (36 atoms, 25 k-points, 7 steps) to 3.2 min (90 atoms, 12 k-points, 8 steps) on 16 vCPUs, summing to 8.9 min.", "r²SCAN single point, 9 runs: from 27 s (18 atoms, 588 k-points) to 2.8 min (18 atoms, 696 k-points) on 16 vCPUs (Intel Xeon), summing to 14 min.", "Together these used 7.7 vCPU-hours.", "These runs were for 5 cuts of its faces together."]}}